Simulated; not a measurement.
{"formula": "Nb2NiP", "space_group": "P2_1/m", "property": "relaxed structure and formation energy", "method": {"name": "r²SCAN", "program": "dft", "known_error": "On compounds other than oxides and halides in our tests, it missed measured formation enthalpies by 0.06 eV per atom and volumes by 1.6% on average. Its competing phases and elements may have used any of our builds. Put on one zero, their energies agreed within 0.13 meV per atom in nine of ten, but about one magnetic run in fifty ended in another state."}, "notes": ["A learned potential took the relaxation's first steps, and DFT finished it. No distortion of lower symmetry was looked for, except any that an order of spins or orbitals brings, so the crystal may be unstable against one.", "The hull is built from a list of measured and predicted phases of these elements, in the same method. Most of those were relaxed by a learned potential and then loosely by DFT, which in a few left the potential's cell as it was.", "In our tests the cohesive energies of 22 transition metals missed by 0.4 eV per atom on average, and a compound carries its elements' errors in proportion.", "The states at the Fermi level are averaged over about 0.1 eV.", "A label such as Nb1 counts that element's sites, in the structure's order.", "The formation energy is relative to bcc Nb, ferromagnetic fcc Ni and black P (measured enthalpies usually start from red P or else from white P, which lies higher).", "Our list of phases has no other structure of this formula, so none was compared."], "structure": {"cell": {"a": 5.009, "b": 3.507, "c": 7.008, "beta": 110.08}, "sites": [["Nb", "2e", 0.1914, 0.25, 0.4255], ["Nb", "2e", 0.1985, 0.25, 0.9241], ["Ni", "2e", 0.6401, 0.25, 0.7829], ["P", "2e", 0.6396, 0.25, 0.2841]], "relaxed_in": "r²SCAN", "before_relaxation": {"source": "a calculated one from the Alexandria database", "space_group": "P2_1/m", "cell": {"a": 5.04, "b": 3.531, "c": 7.049, "beta": 110.03}, "sites": [["Nb", "2e", 0.1911, 0.25, 0.4263], ["Nb", "2e", 0.1979, 0.25, 0.9231], ["Ni", "2e", 0.6409, 0.25, 0.7829], ["P", "2e", 0.6399, 0.25, 0.2839]]}}, "values": {"formation_energy_eV_per_atom": -0.799, "energy_above_hull_meV_per_atom": 0, "cohesive_energy_eV_per_atom": 6.02, "band_gap_eV": 0.0, "states_at_fermi_level_per_eV_per_atom": 0.53, "unenhanced_sommerfeld_coefficient_mJ_per_K2_per_mol_of_atoms": 1.25, "density_g_per_cm3": 7.91, "volume_Å3_per_atom": 14.45, "magnetic_order": "none", "dimensions_of_bonding": 3, "is_polar": false, "nearest_neighbours_Å": {"Ni–P": 2.19, "Nb–P": 2.58}, "neighbours": {"Nb1": "4 P (3 at 2.60 and 1 at 2.75 Å), 3 Ni (2 at 2.60 and 1 at 2.73 Å) and 10 Nb at 3.04 to 3.53 Å", "Nb2": "3 P (2 at 2.58 and 1 at 2.72 Å), 4 Ni (2 at 2.61, 1 at 2.63 and 1 at 2.72 Å) and 10 Nb at 3.10 to 3.53 Å", "Ni": "2 P at 2.19 Å (106° apart) and 7 Nb at 2.60 to 2.73 Å", "P": "2 Ni at 2.19 Å (106° apart) and 7 Nb at 2.58 to 2.75 Å"}, "shortest_distances_of_other_pairs_Å": {"Ni–Ni": 3.51}, "lowest_mixture_of_other_formulas": [{"formula": "Nb5Ni4P4", "space_group": "I4/m", "share_of_atoms": 0.591, "formation_energy_eV_per_atom": -0.927, "structure_is_from": "the Materials Project"}, {"formula": "Nb4NiP", "space_group": "P4/nbm", "share_of_atoms": 0.409, "formation_energy_eV_per_atom": -0.605, "structure_is_from": "our own calculations"}], "energy_above_that_mixture_meV_per_atom": -4}, "notes_on_the_results": {"notes": ["Through its 4 P, Nb1 shares edges with 5 Nb, and corners with 14 Nb (Nb–P–Nb 74 to 145°). Through its 3 P, Nb2 shares edges with 3 Nb, and corners with 12 Nb (Nb–P–Nb 74 to 145°). That count leaves out Ni.", "The relaxed crystal is itself among the listed phases, one from Alexandria.", "No lower state came from starting with parallel or opposed spins."]}, "run_times": {"relaxation_and_ground_state": ["The learned potential PET-OMat, first guess at the structure, which DFT may not use (8 atoms): 13 s on 4 vCPUs (AMD EPYC).", "r²SCAN single point, 10 runs (8 atoms): from 6 s (288 k-points, light settings) to 30 s (270 k-points, spin-polarised, light settings) on 4 vCPUs, summing to 2.3 min.", "r²SCAN single point, 4 runs (16 atoms, spin-polarised, light settings): from 10 s (150 k-points) to 13 s (135 k-points) on 16 vCPUs (AMD EPYC), summing to 45 s.", "r²SCAN relaxation (8 atoms, 324 k-points, 6 steps): 17 s on 4 vCPUs (Intel Xeon 6975P-C).", "r²SCAN single point with band energies (8 atoms, 378 k-points, bands at 530 k-points): 20 s on 4 vCPUs (AMD EPYC 9R45).", "Together these used 25 vCPU-minutes."]}}